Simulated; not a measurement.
{"formula": "BiInS3", "space_group": "Pnma", "property": "point defect", "of": {"defect": "interstitial H"}, "method": {"name": "HSE06 supercell at one k-point, with the atoms held where r²SCAN+rVV10 left them after a search in PBEsol, and corrected for its size", "program": "VASP 6.6.1, with our DFT code for the band gap and the permittivities, and pydefect 0.10.1 for the correction", "known_error": "Hydrogen's levels were 0.09 eV from measured ones on average in eight semiconductors."}, "notes": ["Charges from +1 to −1 were calculated, in a supercell of 60 atoms whose images lie 10.1 Å apart. There, at one mean-value k-point, away from Γ, VASP relaxed eleven defect structures with PBEsol, and then, with r²SCAN+rVV10, the best at each charge that the defect held. A relaxation stops, often at its first step in the second functional, once it is predicted to gain under 4 meV more in the first or 8 meV in the second, and that gain is counted. One that runs out of steps may have up to 50 meV left. The size correction (after Kumagai and Oba) uses a static permittivity of 18 to 35 by axis.", "Only its likeliest places were calculated, so a lower one may have been missed. Only the nearest neighbours are listed, so longer bonds may be left out.", "The remaining notes are on the crystal's structure and ground state.", "Without spin–orbit coupling, the gap in r²SCAN+rVV10 of a compound of Pb, Bi or Po can be far wider than the real one, as it is in PbTe and Bi₂Te₃.", "With spin–orbit coupling a gap in r²SCAN+rVV10 is usually too narrow, so it needn't be nearer the real one than the gap without."], "caution": "The crystal's structure or ground state is in some doubt; see the notes after the results.", "values": {"host_band_gap_eV": 2.17, "stable_charges": [1, 0], "transition_levels": [{"charges": "+1/0", "above_valence_band_eV": 2.13, "below_conduction_band_eV": 0.04}]}, "structure": {"cell": {"a": 9.333, "b": 3.903, "c": 13.11}, "sites": [["Bi", "4c", 0.0166, 0.25, 0.155], ["In", "4c", 0.1571, 0.25, 0.5428], ["S", "4c", 0.1605, 0.25, 0.9776], ["S", "4c", 0.3053, 0.25, 0.7095], ["S", "4c", 0.4965, 0.25, 0.1153]], "relaxed_in": "r²SCAN+rVV10", "starting_structure": "a calculated one from the Alexandria database"}, "ground_state": {"method": "r²SCAN+rVV10", "program": "our DFT code", "energy_above_hull_meV_per_atom": 0, "magnetic_order": "none"}, "notes_on_the_results": {"notes": ["VASP then ran HSE06 on three of the defect's structures and on the perfect cell, with the atoms held. Those are the states that were stable in r²SCAN or might become so, and the hybrid hasn't tested any other charge. The valence-band top is the perfect cell's highest level, moved by r²SCAN's step from its k-point to the true top, and the gap of 2.2 eV is HSE06's by our DFT code. These values leave out spin–orbit coupling, which narrows the ground state's gap by 0.32 eV.", "As the Fermi level rises through the gap, the defect's charge goes from +1 to 0. (+1/0) lies 2.13 eV above the valence-band top and 0.04 eV below the conduction-band bottom. No negative state was found to be stable in the gap (though −1 misses by under 0.01 eV).", "Counting from the valence-band top, the study from r²SCAN+rVV10's energies, in the same gap, has (+1/−1) at 2.04 eV.", "At a charge of +1, it has 1 S at 1.38 Å. At a charge of 0, with one unpaired electron and 59% of the atoms' spin on one Bi, it has 1 S at 1.38 Å.", "The remaining notes are on the crystal's structure and ground state.", "Learned potentials relaxed some other structures of this formula and put them higher, and DFT didn't calculate them, so one may still be lower."]}, "run_times": {"this_property": ["Our DFT code, r²SCAN single point, 2 runs (20 atoms): 10 s (20 k-points) and 20 s (84 k-points) on 4 vCPUs (AMD EPYC).", "Our DFT code, r²SCAN single point with band energies, 2 runs (20 atoms, 20 k-points): 10 s (bands at 32 k-points) and 13 s (bands at 67 k-points) on 16 vCPUs (AMD EPYC).", "Our DFT code, r²SCAN single point with band energies, 3 runs (20 atoms): from 15 s (20 k-points, bands at 10 k-points) to 16 s (20 k-points, bands at 17 k-points) on 4 vCPUs (AMD EPYC), summing to 46 s.", "Our DFT code, HSE06 single point with band energies (20 atoms, 24 k-points, bands at 3 k-points): 90 s on 32 vCPUs (AMD EPYC).", "Our DFT code, r²SCAN DFPT Γ-point phonons, permittivity and Born charges with their ground state (20 atoms, 36 k-points, further k-points of its own for the field's response): 70 s on 16 vCPUs (AMD EPYC).", "pydefect, finite-size charge corrections, 13 runs: 2 to 3 s each on 4 vCPUs (AMD EPYC), summing to 29 s.", "Its runs, timed or not, include those on the perfect crystal, and the semilocal search for the defect's structures."]}}